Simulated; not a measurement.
{"formula": "K4Np3HfS8", "space_group": "R-3m", "property": "altermagnetism and spin splitting", "method": {"name": "r²SCAN+rVV10", "program": "dft", "known_error": "Its classing of a given order agreed with a second analysis for all 137 antiferromagnets in our tests, so it is as sure as the calculated order and structure."}, "notes": ["These values belong to the calculated collinear order, which may well not be the real one, and another order would have others.", "The values leave out spin–orbit coupling.", "The remaining notes are on the crystal's structure and ground state.", "A partly filled 5f shell has several states in r²SCAN, and a calculation can end in one that is up to 0.1 eV per atom above the lowest, with another gap and another ranking of the magnetic orders. In our tests, r²SCAN's volumes for metals with moments on uranium, plutonium or americium ran from 6% too small to 15% too large.", "The moments on neptunium are the spins alone, without the orbital moment, which opposes the spin and is usually as large or larger. The real moments on neptunium, and their order, may be quite different, and in many such metals they vanish.", "DFT can miss strong correlation in the 5f bands of neptunium, so the real states at the Fermi level may be quite different.", "r²SCAN+rVV10 can give a metal moments that are too large, or that the real one lacks, and can choose the wrong order."], "caution": "The crystal's structure or ground state is in some doubt; see the notes after the results.", "values": {"is_altermagnet": false, "largest_spin_moment_within_a_sphere_μB": 3.66}, "structure": {"cell": {"a": 8.06, "c": 21.807}, "sites": [["K", "3a", 0, 0, 0], ["K", "9e", 0.5, 0, 0], ["Np", "9d", 0.5, 0, 0.5], ["Hf", "3b", 0, 0, 0.5], ["S", "6c", 0, 0, 0.2377], ["S", "18h", 0.1553, 0.8447, 0.5676]], "relaxed_in": "r²SCAN+rVV10", "starting_structure": "a calculated one from the Alexandria database"}, "ground_state": {"method": "r²SCAN+rVV10", "program": "dft", "energy_above_hull_meV_per_atom": 24, "magnetic_order": "antiferromagnetic", "kind_of_order_is_decided_in_this_method": false}, "notes_on_the_results": {"notes": ["In the calculated order, spins are parallel out to 6.98 Å, and opposed in all of the Np–Np pairs at 7.63 Å and in none at 8.06 Å. The real crystal's pattern can be another.", "It isn't an altermagnet, since a translation takes one spin's atoms to the other's, which makes the two spins' bands the same at every k-point. None of the orders that were searched is one.", "The remaining notes are on the crystal's structure and ground state.", "The magnetic order is undecided, since the lowest states are too close to rank with confidence."]}}